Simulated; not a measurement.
{"formula": "C10H16Cl6", "space_group": "C2/c", "property": "Bader charges", "method": {"name": "r²SCAN+rVV10, with Bader's analysis of the density", "program": "our DFT code", "known_error": "In our tests on over 100 crystals, our DFT code's and VASP's mean charges of an element differed by 0.01 e in the median, and by about 0.3 e at most, in perchlorates, where our DFT code's match a calculation with all the electrons."}, "notes": ["Sites are numbered by element in the order of the structure's list, and are given only where an element's atoms differ by 0.05 e or more.", "A Bader charge is not an oxidation state: in a salt it's usually smaller, and in an alloy it also counts how the atoms share the space.", "Our own script averages the atoms' charges, and gives any maximum of the density on a bond between two like atoms of a non-metal or metalloid to those atoms.", "The remaining notes are on the crystal's structure and ground state.", "In a crystal of molecules, the gap in r²SCAN+rVV10 was typically 35 to 45% narrower than by G₀W₀ in our tests."], "structure": {"cell": {"a": 10.676, "b": 4.984, "c": 26.63, "beta": 91.07}, "sites": [["C", "8f", -0.0025, 0.1923, 0.085], ["C", "8f", 0.0248, 0.0821, 0.3227], ["C", "8f", 0.0426, 0.0584, 0.2276], ["C", "8f", 0.064, 0.1413, 0.1348], ["C", "8f", 0.083, 0.2297, 0.0411], ["H", "8f", 0.0307, 0.267, 0.0063], ["H", "8f", 0.0654, 0.0259, 0.4243], ["H", "8f", 0.0795, 0.0993, 0.8305], ["H", "8f", 0.0912, 0.2484, 0.3191], ["H", "8f", 0.1062, 0.2283, 0.2328], ["H", "8f", 0.1233, 0.3139, 0.1443], ["H", "8f", 0.1262, -0.0304, 0.129], ["H", "8f", 0.142, 0.0527, 0.0371], ["Cl", "8f", 0.1063, 0.4819, 0.4108], ["Cl", "8f", 0.1455, 0.2325, 0.7289], ["Cl", "8f", 0.1875, 0.4906, 0.5495]], "relaxed_in": "r²SCAN+rVV10", "starting_structure": "a measured one from the Crystallography Open Database"}, "values": {"mean_charges_e": {"C": 0.08, "H": 0.07, "Cl": -0.31}, "charges_of_unlike_sites_e": {"C1": 0.12, "C2": 0.03, "C3": 0.12, "C4": 0.03, "C5": 0.1, "H1": 0.08, "H2": 0.09, "H3": 0.04, "H4": 0.04, "H5": 0.09, "H6": 0.03, "H7": 0.05, "H8": 0.1}, "mean_basin_volumes_Å3": {"C": 7.7, "H": 6.2, "Cl": 28.9}}, "ground_state": {"method": "r²SCAN+rVV10", "program": "our DFT code", "energy_above_hull_meV_per_atom": 72, "magnetic_order": "none"}, "run_times": {"this_property": ["Our DFT code, r²SCAN+rVV10 single point with Bader charges (64 atoms, 60 k-points): 30 s on 16 vCPUs (AMD EPYC)."]}}